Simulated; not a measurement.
{"formula": "Ba3FeIr2O9", "space_group": "P6_3/mmc", "property": "surface energy and work function", "of": {"face": "(1 0 -1 0)", "termination": "half a plane of Ba2Fe2, with O at 0.14 Å beneath it as cut"}, "method": {"name": "r²SCAN on a slab", "program": "dft", "known_error": "In our r²SCAN tests on four faces of Fe and Ni, work functions were 0.25 to 1.0 eV too low, and Fe's mean surface energy matched measurement; other magnets' are untested."}, "notes": ["The surface stress is rough: in our test on one face of a metal, it went from 0.8 to 1.9 N/m with the mesh and the thickness.", "The moments are sizes, for each element's outermost atoms, however deep those lie. Each is within a sphere whose radius is about 0.4 of its atom's shortest bond, so a change in that bond at the face changes the value by that alone.", "The cut leaves half of one plane on each side, and a face that ends in a whole plane can have very different values.", "The cut breaks 24.4 Ba–O (2.87 to 2.95 Å) and 7.3 Fe–O (2.02 Å) bonds per nm², for the two new faces together.", "The slab's atoms weren't shaken in DFT, so any distortion that orders the orbitals at the face may have been missed. In our tests with a U on six faces whose ions have a choice of orbitals, shaking lowered two surface energies, by 12 and 23%.", "The slab is bare and stoichiometric. A learned potential (PET-OMat) chose its cut and starting positions, from which r²SCAN relaxed it. A reconstruction may have been missed, and no other thickness was tried.", "The values leave out spin–orbit coupling.", "The remaining notes are on the crystal's structure and ground state.", "Without a U, r²SCAN can turn an insulating oxide or halide with moments into a metal.", "The magnetic orders were compared without spin–orbit coupling, which is strong on Ir, and can change which is lowest.", "r²SCAN can give a metal moments that are too large, or that the real one lacks, and can choose the wrong order."], "caution": "Some of these results are doubtful; see the notes after them.", "structure": {"cell": {"a": 5.738, "c": 14.255}, "sites": [["Ba", "2b", 0, 0, 0.25], ["Ba", "4f", "1/3", "2/3", 0.0872], ["Fe", "2a", 0, 0, 0], ["Ir", "4f", "1/3", "2/3", 0.6558], ["O", "6h", 0.514, 0.028, 0.25], ["O", "12k", 0.1681, 0.3362, 0.5798]], "relaxed_in": "r²SCAN", "starting_structure": "a guess, made by putting other elements into another crystal's structure, and relaxing or resizing it with learned potentials", "slab": {"atoms": 90, "thickness_A": 14.9, "surface_cell": {"a": 5.74, "b": 14.26, "gamma": 90.0}}}, "values": {"surface_energy_J_per_m2": 0.96, "work_function_eV": 3.4, "tensile_surface_stress_averaged_over_directions_N_per_m": 0.3, "outer_atoms_move_out_from_slab_middle_A": {"Ba": -0.12, "Fe": -0.64}, "moment_within_spheres_of_topmost_atoms_μB": {"Fe": 2.49, "Ir": {"least": 0.33, "greatest": 0.83}}, "their_moment_within_spheres_in_the_crystal_μB": {"Fe": 3.8, "Ir": 0.73}}, "ground_state": {"method": "r²SCAN", "program": "dft", "energy_above_hull_meV_per_atom": 0, "magnetic_order": "ferromagnetic"}, "notes_on_the_results": {"notes": ["The slab was started in the crystal's magnetic order, and no other was tried, but the spins of some Ir atoms near a face turned over.", "In r²SCAN+U (U = 2.5 eV on Fe) the crystal is a metal. Here it's relaxed and cut without the U, which our slabs keep only for closed shells, or for magnets with a clear gap. The slab's d or f electrons may still have settled in other orbitals than the crystal's, which isn't checked directly.", "The remaining notes are on the crystal's structure and ground state.", "The Ir ions lie on a symmetry axis and, by a rough count from the net moment, may have their d level partly filled. Uniform strains that split it led to no clearly lower state, but no run started from a Jahn–Teller distortion that alternates from ion to ion. So r²SCAN could have missed a gap that needs such a distortion, or an order of the orbitals or charges.", "Spin–orbit coupling takes the ground state's density of states at the Fermi level from 0.24 to 0.31 per eV per atom."]}, "run_times": {"this_property": ["The learned potential PET-OMat, first guess at the structure, which DFT may not use (30 atoms): 9 s on 4 vCPUs (AMD EPYC).", "The learned potential PET-OMat, screening and relaxations of candidate slabs, 4 runs: from 87 s (at most 96 atoms, 1 face) to 5.1 min (at most 156 atoms, 6 faces) on 16 vCPUs (AMD EPYC), summing to 12 min.", "r²SCAN relaxation in a fixed cell, 5 runs (spin-polarised, cell with vacuum): from 67 s (30 atoms, 49 k-points, 7 steps) to 38 min (90 atoms, 21 k-points, 13 steps) on 16 vCPUs (Intel Xeon), summing to 76 min.", "r²SCAN single point, 9 runs (spin-polarised): from 60 s (30 atoms, 500 k-points) to 26 min (90 atoms, 40 k-points, cell with vacuum) on 16 vCPUs (Intel Xeon), summing to 75 min.", "Together these used 44 vCPU-hours.", "These runs were for 5 cuts of its faces together."]}}